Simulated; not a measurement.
{"fragment": "Rh(acac)(cod)", "formula": "RhC13H19O2", "covered_by": "Zn*, 25 in the cell, or 15.9 a nm²", "abbreviations": {"acac": "acetylacetonate, C5H7O2", "cod": "1,5-cyclooctadiene, C8H12"}, "face": "Rh(111)", "about": "Part of a network of reactions for the thermal atomic layer deposition of Rh on itself. The slab was cut from the crystal at rev-vdW-DF2's lattice (a = 3.811 Å), and is 6.6 Å thick, with its lowest 50% of atoms held. In rev-vdW-DF2's tests of this slab with Cl, CO and an adatom, a finer k-mesh than the energies' moved an energy of adsorption by up to 0.01 eV (0.6%), a wider cell (where the site was the same) by 0.04 eV (2.1%), and more held layers by 0.06 eV (3.0%), where the percentages are of those energies' mean size. The clean slab has no moment in rev-vdW-DF2, but r²SCAN+rVV10 has a magnetic state that is 3 meV an atom lower, which isn't used.", "method": "Plane-wave PAW DFT in our DFT code. rev-vdW-DF2 made the structures and vibrations, from starts that learned potentials proposed, and r²SCAN+rVV10, optB88-vdW and RPBE are single points on those structures. optB88-vdW is close kin to rev-vdW-DF2, so their agreement shows little. RPBE has no dispersion, so it binds large fragments too weakly, to the slab and to each other. A star marks what is adsorbed. Energies are electronic, with no zero-point energy unless they say so. PET-MAD ran with D3 dispersion. The slab is Rh100, with its lowest 50 atoms held, in a cell of 1.57 nm² by 30 Å, with a dipole correction. Its k-mesh is 2×2 shifted for structures and 3×3 for energies, which are extrapolated from a Gaussian smearing of 0.2 eV. Each energy had a search for lower electronic states. rev-vdW-DF2's also tested for a magnet, and the other methods have spin only where it found one. In a bond or a structure the slab's atoms are marked (s) and the layer's (l), and z is from the slab's highest atom under the layer alone. Atoms count as bonded within 1.22 times the sum of their covalent radii plus 0.1 Å, and hollows of different stacking aren't told apart. Wavenumbers are with the slab held still, so by the reduced mass the stretch of a bond to one of its atoms is too low, by up to about half where that atom is much the lighter. The layer is held still too, so the stretch of a heavy atom's bond to one of its light atoms can be several times too low. The layer serves as the surface. Its atoms stay near their places in the lowest arrangement found in which all touch the slab, and none of the slab's moves by over about 1.8 Å. Each energy is taken against that layer alone. Whatever the equation names is added to the whole layer. Whether such a layer would form, or last at a process's temperature, isn't tested here.", "the_layer_alone_in_rev-vdW-DF2": {"copies_by_their_bonds": {"Zn to 3 Rh": 25}, "contacts_of_bonding_length_between_copies": {"Zn–Zn": 75}}, "known_errors": ["Against 9 binding energies of H, O and small molecules on Ru, Rh and Ir, derived from measurements, the mean absolute error was 0.33 eV (29% of the mean size) in rev-vdW-DF2, 0.49 (43%) in r²SCAN+rVV10, 0.33 (29%) in optB88-vdW and 0.29 (25%) in RPBE. In rev-vdW-DF2, all of them were too strong. RPBE's error is mostly that of NH₃ and two alkanes, which it binds too weakly or not at all. In rev-vdW-DF2, 7 differences between them of over 0.2 eV (0.61 on average) were 25% off, and 100% had the right sign. So rev-vdW-DF2 missed our pass mark (0.2 eV and 25%, with differences under 50% off and 85% right in sign). Trends between faces are barely tested. No measured case had a halogen, a precursor or a large ligand, or was on Mo or a compound.", "In all 26 whole reactions that were checked against tabulated enthalpies (of metal halides, carbonyls and RuO₄), all four methods put the way from the gaseous precursor to the film too far uphill, by a mean 1.6 to 1.9 eV a molecule (47% to 57% of the mean size). Their spread doesn't show this error, and how it's shared among the steps is unknown.", "That check is of clean faces. Among spectators only two values were checked, water's binding among O on Ru and CO's barrier to burning among O on Rh (with 0.44 of a layer, against the measured 0.5), and the mean absolute error was 0.18 eV (20% of the mean size) in rev-vdW-DF2, 0.33 (37%) in r²SCAN+rVV10, 0.18 (21%) in optB88-vdW and 0.27 (30%) in RPBE. These are too few for a pass.", "A lower arrangement may exist. A fragment that is no step's reactant has seldom had such a start.", "Of 161 random states and tops on covered faces, a search twice as long from another seed found one lower by over 0.1 eV for 29 (18%), by 1.12 eV at most, and only a higher one for 25. It found one for 1 of the 2 that had none.", "In 14 random cases with no spin in the narrower cells, VASP's r²SCAN+rVV10 gave the saddles' heights over their two ends within 0.008 eV of this program's on average (1.0% of their mean size), and 0.04 eV at worst."], "search": "The learned potential PET-MAD relaxed 112 starts, and then 96 changes to the lowest. The starts brought the free molecule down onto the layer, and as that could bond its centre to the surface, 72 more were docked. Another learned potential relaxed the lowest again, with more starts. DFT relaxed 4 of the proposed structures.", "reaction": "Rh(acac)(cod)(g) → Rh(acac)(cod)*", "its_energy_eV": {"covered": {"rev-vdW-DF2": -0.83, "r²SCAN+rVV10": -1.04, "optB88-vdW": -1.08, "RPBE": 0.52, "range": "1.60 eV, 184% of their mean size (0.25 eV without RPBE)", "signs": "differ, but only by RPBE's"}, "clean": {"rev-vdW-DF2": -2.69, "r²SCAN+rVV10": -3.38, "optB88-vdW": -2.74, "RPBE": 0.5}}, "rise_from_the_clean_face_eV": {"rev-vdW-DF2": 1.86, "r²SCAN+rVV10": 2.33, "optB88-vdW": 1.66, "RPBE": 0.02, "range": "2.31 eV, 157% of their mean size (0.67 eV without RPBE)", "signs": "too near zero to tell"}, "in_rev-vdW-DF2": {"bonded": "no bond to the slab", "bonded_on_the_clean_face": "Rh to 2 Rh; C to 1 Rh (×3); O to 1 Rh (×2)", "bonds_to_the_slab_Å": "none, and the nearest contact is 2.44 Å", "own_bonds_Å": {"C2–C6": 1.51, "Rh1–O7": 2.05, "C6–O7": 1.28, "C6–C8": 1.41, "C8–C10": 1.41, "C10–C11": 1.51, "Rh1–O15": 2.05, "C10–O15": 1.28, "Rh1–C16": 2.13, "Rh1–C18": 2.1, "C16–C18": 1.41, "C18–C20": 1.51, "C20–C23": 1.54, "Rh1–C26": 2.11, "C23–C26": 1.52, "Rh1–C28": 2.12, "C26–C28": 1.41, "C28–C30": 1.51, "C16–C33": 1.52, "C30–C33": 1.54}, "bader_charge_e": -0.09, "bader_charges_e": {"Rh1": 0.67, "C2": 0.0, "C6": 0.76, "O7": -1.11, "C8": -0.08, "C10": 0.76, "C11": 0.01, "O15": -1.1, "C16": -0.09, "C18": -0.07, "C20": 0.06, "C23": 0.05, "C26": -0.07, "C28": -0.07, "C30": 0.04, "C33": 0.04}, "work_function_eV": {"the_layer_alone": 4.65, "with_it": 4.14}, "wavenumbers_cm-1": "18 24 29 30 50 57 74 84 108 112 121 150 158 164 173 176 207 251 272 273 279 344 384 386 417 430 465 482 504 524 572 604 638 671 673 687 767 778 786 810 824 857 868 881 919 929 950 963 968 982 992 998 1003 1008 1011 1056 1071 1138 1157 1168 1186 1198 1210 1223 1248 1276 1286 1302 1316 1338 1341 1349 1353 1388 1400 1408 1415 1420 1423 1433 1439 1458 1462 1471 1502 1527 2867 2897 2898 2911 2937 2940 2950 2957 2959 2987 2991 2999 3000 3003 3027 3030 3032 3034 3093", "structure_Å": "Rh1 0.00 0.00 6.19; C2 0.12 -4.29 5.67; H3 0.86 -4.98 5.24; H4 -0.07 -4.58 6.71; H5 -0.83 -4.38 5.12; C6 0.60 -2.86 5.66; O7 -0.33 -1.98 5.75; C8 1.98 -2.60 5.59; H9 2.63 -3.46 5.48; C10 2.61 -1.35 5.75; C11 4.11 -1.28 5.76; H12 4.46 -1.15 6.80; H13 4.58 -2.19 5.35; H14 4.45 -0.40 5.20; O15 2.02 -0.22 5.94; C16 -2.06 0.54 6.02; H17 -2.49 -0.08 5.23; C18 -1.81 -0.09 7.26; H19 -2.07 -1.16 7.32; C20 -1.65 0.60 8.59; H21 -2.63 0.89 9.00; H22 -1.22 -0.13 9.30; C23 -0.71 1.83 8.51; H24 -1.29 2.74 8.28; H25 -0.25 2.00 9.50; C26 0.38 1.63 7.47; H27 1.39 1.47 7.86; C28 0.26 2.10 6.14; H29 1.19 2.29 5.59; C30 -0.96 2.80 5.61; H31 -1.02 3.84 5.99; H32 -0.83 2.91 4.52; C33 -2.27 2.04 5.88; H34 -2.97 2.23 5.05; H35 -2.77 2.43 6.79"}, "notes": ["Rh(acac)(cod)* is bound differently on the clean face (Rh to 2 Rh; C to 1 Rh (×3); O to 1 Rh (×2)), so the two faces' values are of unlike states."], "run_times": ["a search for a fragment's layers with the learned potential PET-MAD (133 atoms): 1,267 s on 16 vCPUs (AMD EPYC).", "anneals by molecular dynamics, and relaxations with a learned potential, and not DFT (125 atoms): 46 s on one shared H100.", "relaxations with a learned potential, and not DFT, 2 runs (125 to 160 atoms): 1 to 17 s each on one shared H100.", "rev-vdW-DF2 relaxation of a slab in our DFT code, 6 runs (125 to 160 atoms): 81 to 2,232 s each on 16 vCPUs (AMD EPYC, Intel Xeon).", "rev-vdW-DF2 single point on a slab in our DFT code, with a search for lower electronic states, 2 runs (125 atoms): 62 to 1,371 s each on 16 vCPUs (AMD EPYC, Intel Xeon).", "a search for a fragment's poses with the learned potential PET-MAD (160 atoms): 2,868 s on 16 vCPUs (Intel Xeon).", "a run of our DFT code that needed more memory, 2 runs (125 to 160 atoms): 527 to 924 s each on 16 vCPUs (Intel Xeon).", "rev-vdW-DF2 single point on a slab in our DFT code, with a search for lower electronic states, 2 runs (125 to 160 atoms): 539 to 718 s each on 32 vCPUs (AMD EPYC).", "r²SCAN+rVV10 single point on a slab in our DFT code, with a search for lower electronic states, 2 runs (125 to 160 atoms): 571 to 687 s each on 16 vCPUs (AMD EPYC, Intel Xeon).", "optB88-vdW single point on a slab in our DFT code, with a search for lower electronic states, 2 runs (125 to 160 atoms): 181 to 212 s each on 16 vCPUs (AMD EPYC, Intel Xeon).", "RPBE single point on a slab in our DFT code, with a search for lower electronic states, 2 runs (125 to 160 atoms): 91 to 152 s each on 16 vCPUs (AMD EPYC).", "rev-vdW-DF2 force constants of an adsorbate by finite differences in our DFT code, 6 runs (160 atoms): 1,882 to 2,471 s each on 16 vCPUs (AMD EPYC)."]}